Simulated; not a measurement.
{"formula": "Sc4ZnC2Sb", "space_group": "P-6m2", "property": "relaxed structure and formation energy", "method": {"name": "r²SCAN", "program": "dft", "known_error": "On alloys and other crystals with few anions or none in our tests, it missed measured formation enthalpies by 0.05 eV per atom and volumes by 1.5% on average. Its competing phases and elements may have used any of our builds. Put on one zero, their energies agreed within 0.13 meV per atom in nine of ten, but about one magnetic run in fifty ended in another state."}, "notes": ["A learned potential took the relaxation's first steps, and DFT finished it. No distortion of lower symmetry was looked for, except any that an order of spins or orbitals brings, so the crystal may be unstable against one.", "The values with spin–orbit coupling rest on a further run, with no atom moved and the spins started along c. All the others leave it out.", "The hull is built from a list of measured and predicted phases of these elements, in the same method. Most of those were relaxed by a learned potential and then loosely by DFT, which in a few left the potential's cell as it was.", "In our tests the cohesive energies of 22 transition metals missed by 0.4 eV per atom on average, and a compound carries its elements' errors in proportion.", "The states at the Fermi level are averaged over about 0.1 eV.", "A label such as Sc1 counts that element's sites, in the structure's order.", "Our list of phases has no other structure of this formula, so none was compared.", "r²SCAN can give a metal moments that are too large, or that the real one lacks, and can choose the wrong order."], "caution": "Some of these results are doubtful; see the notes after them.", "values": {"formation_energy_eV_per_atom": -0.654, "energy_above_hull_meV_per_atom": 99, "cohesive_energy_eV_per_atom": 5.07, "band_gap_eV": 0.0, "states_at_fermi_level_per_eV_per_atom": 0.37, "unenhanced_sommerfeld_coefficient_mJ_per_K2_per_mol_of_atoms": 0.88, "density_g_per_cm3": 4.63, "volume_Å3_per_atom": 17.51, "magnetic_order": "ferromagnetic", "kind_of_order_is_decided_in_this_method": false, "net_moment_μB_per_formula_unit": 1.13, "formation_energy_with_spin_orbit_eV_per_atom": -0.654, "band_gap_with_spin_orbit_eV": 0.0, "states_at_fermi_level_with_spin_orbit_per_eV_per_atom": 0.38, "dimensions_of_bonding": 3, "is_polar": false, "nearest_neighbours_Å": {"Sc–C": 2.28, "Sc–Zn": 2.99, "Sc–Sb": 3.08}, "neighbours": {"Sc1": "3 C at 2.28 Å, 3 Sb at 3.08 Å and 9 Sc (3 at 3.10 and 6 at 3.38 Å)", "Sc2": "3 C at 2.31 Å, 3 Zn at 2.99 Å and 9 Sc (3 at 3.10 and 6 at 3.38 Å)", "Zn": "6 Sc at 2.99 Å", "C": "6 Sc (3 at 2.28 and 3 at 2.31 Å) [CSc₆ octahedron, angles 85 to 96°]", "Sb": "6 Sc at 3.08 Å and 6 Sb at 3.38 Å [anticuboctahedron]"}, "shortest_distances_of_other_pairs_Å": {"Zn–Zn": 3.38}, "lowest_mixture_of_other_formulas": [{"formula": "Sc4CSb2", "space_group": "I4/mmm", "share_of_atoms": 0.438, "formation_energy_eV_per_atom": -0.993, "structure_is_from": "OQMD"}, {"formula": "Sc3Zn3C", "space_group": "Fd-3m", "share_of_atoms": 0.292, "formation_energy_eV_per_atom": -0.561, "structure_is_from": "Alexandria"}, {"formula": "Sc15C19", "space_group": "P4/mnc", "share_of_atoms": 0.229, "formation_energy_eV_per_atom": -0.563, "structure_is_from": "the Materials Project"}, {"formula": "Sc4C3", "space_group": "I-43d", "share_of_atoms": 0.042, "formation_energy_eV_per_atom": -0.641, "structure_is_from": "the Materials Project"}], "energy_above_that_mixture_meV_per_atom": 99}, "structure": {"cell": {"a": 3.384, "c": 14.125}, "sites": [["Sc", "2g", 0, 0, 0.3312], ["Sc", "2h", "1/3", "2/3", 0.1605], ["Zn", "1a", 0, 0, 0], ["C", "2i", "2/3", "1/3", 0.2474], ["Sb", "1d", "1/3", "2/3", 0.5]], "relaxed_in": "r²SCAN", "before_relaxation": {"source": "a calculated one from the Open Quantum Materials Database", "space_group": "P-6m2", "cell": {"a": 3.366, "c": 14.443}, "sites": [["Sc", "2g", 0, 0, 0.3317], ["Sc", "2h", "1/3", "2/3", 0.1636], ["Zn", "1a", 0, 0, 0], ["C", "2i", "2/3", "1/3", 0.2498], ["Sb", "1d", "1/3", "2/3", 0.5]]}}, "notes_on_the_results": {"notes": ["Through its 3 C, each Sc shares edges with 3 Sc, and corners with 9 Sc (Sc–C–Sc 94 to 179°). That count leaves out Zn and Sb.", "The formation energy is relative to hcp Sc (ferromagnetic in r²SCAN, unlike the real metal; the moments lower that metal by about 40 meV per Sc atom), hcp Zn, graphite and rhombohedral Sb.", "The magnetic order is undecided, since the lowest states are too close to rank with confidence."]}, "run_times": {"relaxation_and_ground_state": ["The learned potential PET-MAD, first guess at the structure, which DFT may not use (8 atoms): 14 s on 4 vCPUs (AMD EPYC).", "r²SCAN single point, 5 runs (8 atoms): from 8 s (432 k-points, light settings) to 46 s (900 k-points, spin-polarised) on 4 vCPUs, summing to 2.0 min.", "r²SCAN single point, 6 runs (spin-polarised): from 17 s (16 atoms, 216 k-points, light settings) to 47 s (32 atoms, 108 k-points, light settings) on 16 vCPUs (AMD EPYC), summing to 2.4 min.", "r²SCAN relaxation, 2 runs (8 atoms, spin-polarised): 11 s (363 k-points, 6 steps) and 18 s (900 k-points, 4 steps) on 16 vCPUs (AMD EPYC).", "r²SCAN single point with band energies (8 atoms, 900 k-points, bands at 144 k-points, spin-polarised): 16 s on 16 vCPUs (AMD EPYC).", "r²SCAN single point with density of states (8 atoms, 162 k-points, 1,296-point k-mesh for the density of states, spin-polarised): 34 s on 4 vCPUs (Intel Xeon).", "r²SCAN+SOC single point with density of states (8 atoms, 162 k-points, 1,296-point k-mesh for the density of states): 22 s on 16 vCPUs (AMD EPYC).", "Together these used 68 vCPU-minutes."]}}